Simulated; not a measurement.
{"material": "amorphous Si₀.₆Hf₀.₄O₂ on monolayer WS₂", "family": "amorphous insulators on monolayer channels", "design": {"channel": "WS2", "host": "Si", "guest": "Hf", "share": 0.4, "nitrogen": 0}, "what": "one cell of amorphous Si₀.₆Hf₀.₄O₂", "formula": "Hf14O70Si21", "method": "Quenched from the melt with the learned potential PET-MAD, which also gave the vibrations, and relaxed with its cell in r²SCAN (our DFT code). The gap with vibrations is from one snapshot, so its difference from the gap at rest is noisy. A gap is at Γ. It passes over one filled level for every 20 anions, and up to as many empty ones that are spread over fewer than ten atoms. The optical permittivity is from r²SCAN in VASP.", "check_against_measurements": {"summary": "This method failed its check, against 20 barriers for holes by photoemission on MoS₂ and WS₂ of one or more layers. A change of insulator was 1.31 eV off (root mean square), where 0.5 was allowed and predicting no change gives 1.28. The values were 1.0 eV off, and the worst, one each of TiO₂ and ZnO, 2.5 eV. Three changes of channel on silica were 0.95 eV off, against 0.57. Six conduction edges by internal photoemission were from 0.4 eV too low to 1.4 eV too high. These figures are from before hydrogen was tethered to the anions in the melt. The channel's gap, which the barrier for electrons subtracts, is unchecked, as are the density, the permittivity and the bonds.", "properties": {}}, "caveats": ["By our own rule, a cell is partly crystallised if its cations' strongest Bragg peak is over half a perfect crystal's. Glassy ones have 0.15 to 0.4 of it, and some lie between.", "The hybrid's gaps of these glasses can miss those of real films by about 2 eV either way. Silica's is 9.9 eV against a measured 8.9 (Afanas'ev and Stesmans, 2000)."], "quench_ps": 13.8, "partly_crystallised": false, "density_g_cm3": 4.181, "optical_permittivity_zz": 2.547, "gap_ev": {"r2scan": 4.886, "hse06": 6.002, "dielectric_dependent_pbe0": 8.16, "dielectric_dependent_pbe0_with_vibrations": 7.503}, "cations": {"Hf": {"anions_around": 5.214, "median_bond_angstrom": 2.019}, "Si": {"anions_around": 4.0, "median_bond_angstrom": 1.622}}, "largest_force_left_ev_angstrom": 0.033, "structure_from_learned_potential": {"lattice_angstrom": [[11.819, 0.0, 0.0], [0.0, 11.819, 0.0], [0.0, 0.0, 11.819]], "sites_fractional": [["O", 0.1886, 0.1945, 0.0683], ["Hf", 0.5766, 0.8851, 0.4629], ["Si", 0.0656, 0.5148, 0.826], ["O", 0.3255, 0.4731, 0.7073], ["Hf", 0.641, 0.5967, 0.6219], ["O", 0.8568, 0.1583, 0.5878], ["O", 0.6915, 0.7476, 0.5221], ["Hf", 0.7637, 0.4162, 0.3664], ["O", 0.4967, 0.8227, 0.8223], ["O", 0.6446, 0.2109, 0.671], ["Si", 0.3288, 0.5794, 0.6208], ["O", 0.3499, 0.9617, 0.7552], ["O", 0.6187, 0.1029, 0.9578], ["Si", 0.2675, 0.934, 0.8606], ["O", 0.2805, 0.6951, 0.6757], ["O", 0.7118, 0.865, 0.8609], ["O", 0.0093, 0.2481, 0.9464], ["O", 0.5734, 0.4595, 0.6848], ["O", 0.8306, 0.6697, 0.3371], ["Si", 0.6139, 0.7674, 0.8673], ["O", 0.3687, 0.7627, 0.1586], ["O", 0.5739, 0.3612, 0.3191], ["Si", 0.5121, 0.2108, 0.6206], ["O", 0.6361, 0.5449, 0.445], ["O", 0.2482, 0.5447, 0.5106], ["O", 0.5702, 0.0133, 0.7366], ["O", 0.8792, 0.8526, 0.4531], ["Si", 0.3942, 0.092, 0.4376], ["O", 0.7278, 0.4348, 0.8664], ["O", 0.1638, 0.4276, 0.3333], ["O", 0.6824, 0.8392, 0.3338], ["Si", 0.5244, 0.1998, 0.9845], ["Si", 0.209, 0.6047, 0.028], ["Si", 0.8222, 0.461, 0.7722], ["O", 0.1806, 0.8344, 0.8244], ["O", 0.0679, 0.3711, 0.1344], ["O", 0.7928, 0.5405, 0.6668], ["O", 0.6272, 0.6544, 0.7886], ["Si", 0.2663, 0.8308, 0.0864], ["O", 0.2353, 0.9169, 0.1865], ["Si", 0.2668, 0.1659, 0.9589], ["O", 0.325, 0.8859, 0.9765], ["O", 0.8457, 0.3278, 0.7171], ["O", 0.4809, 0.0977, 0.5433], ["O", 0.8669, 0.0752, 0.3218], ["O", 0.7391, 0.3339, 0.5119], ["Si", 0.0614, 0.2474, 0.0748], ["Hf", 0.5666, 0.4459, 0.8473], ["O", 0.4846, 0.8578, 0.6008], ["O", 0.0274, 0.0082, 0.5057], ["Si", 0.4728, 0.3166, 0.3962], ["Hf", 0.9713, 0.2184, 0.7886], ["O", 0.9046, 0.4857, 0.4214], ["O", 0.2109, 0.0535, 0.8976], ["Si", 0.9329, 0.1905, 0.2855], ["Si", 0.1103, 0.4727, 0.2141], ["O", 0.2189, 0.3186, 0.5248], ["Hf", 0.2523, 0.3189, 0.7154], ["O", 0.8546, 0.1033, 0.813], ["O", 0.2119, 0.5395, 0.1495], ["Si", 0.7653, 0.2569, 0.616], ["Si", 0.7731, 0.771, 0.4077], ["O", 0.9306, 0.4998, 0.8432], ["O", 0.2126, 0.8316, 0.413], ["O", 0.5125, 0.3091, 0.5237], ["Si", 0.2433, 0.4258, 0.4423], ["Hf", 0.0602, 0.8325, 0.4783], ["O", 0.5601, 0.2655, 0.0983], ["O", 0.1028, 0.1912, 0.6787], ["Hf", 0.5908, 0.4197, 0.155], ["O", 0.8429, 0.2899, 0.2939], ["O", 0.0884, 0.6323, 0.7609], ["Si", 0.1607, 0.7416, 0.7255], ["Hf", 0.8491, 0.0267, 0.4752], ["O", 0.2571, 0.2699, 0.8725], ["Hf", 0.7012, 0.0303, 0.8367], ["Hf", 0.1184, 0.1533, 0.5089], ["Hf", 0.3344, 0.853, 0.3119], ["O", 0.4121, 0.2015, 0.3555], ["O", 0.1716, 0.7365, 0.0526], ["O", 0.2629, 0.0802, 0.4675], ["O", 0.0868, 0.8083, 0.6342], ["Hf", 0.4872, 0.5839, 0.3911], ["O", 0.5407, 0.5025, 0.0103], ["O", 0.1253, 0.5332, 0.9482], ["Si", 0.4755, 0.9148, 0.7236], ["O", 0.6895, 0.9968, 0.5063], ["O", 0.5901, 0.7334, 0.9978], ["O", 0.9837, 0.1725, 0.1589], ["O", 0.3366, 0.611, 0.9789], ["Hf", 0.4708, 0.6483, 0.071], ["O", 0.0089, 0.5603, 0.2404], ["O", 0.3977, 0.1439, 0.9948], ["O", 0.4953, 0.5595, 0.2186], ["O", 0.3793, 0.4242, 0.3926], ["O", 0.7335, 0.4686, 0.2047], ["O", 0.4527, 0.6043, 0.5642], ["O", 0.0315, 0.6765, 0.4292], ["Si", 0.9478, 0.5974, 0.3588], ["O", 0.524, 0.2924, 0.8826], ["O", 0.4392, 0.9768, 0.3726], ["O", 0.0354, 0.2092, 0.3783], ["O", 0.4013, 0.2342, 0.6943], ["O", 0.0999, 0.4005, 0.7596], ["O", 0.4606, 0.7491, 0.3755]]}, "structure_after_r2scan": {"lattice_angstrom": [[11.56, -0.239, 0.018], [-0.239, 12.115, -0.25], [0.018, -0.25, 11.944]], "sites_fractional": [["O", 0.1821, 0.1965, 0.0623], ["Hf", 0.5746, 0.8759, 0.4684], ["Si", 0.0642, 0.5125, 0.8297], ["O", 0.3084, 0.4765, 0.7009], ["Hf", 0.6403, 0.5999, 0.6273], ["O", 0.8577, 0.1609, 0.577], ["O", 0.6865, 0.7441, 0.5128], ["Hf", 0.7658, 0.4121, 0.3672], ["O", 0.504, 0.8297, 0.8271], ["O", 0.6442, 0.2261, 0.6671], ["Si", 0.325, 0.5785, 0.6189], ["O", 0.3532, 0.9617, 0.7671], ["O", 0.6178, 0.1055, 0.9738], ["Si", 0.2628, 0.9318, 0.8659], ["O", 0.2801, 0.6944, 0.6712], ["O", 0.7216, 0.8849, 0.8826], ["O", 0.0013, 0.2515, 0.9488], ["O", 0.5527, 0.4905, 0.7161], ["O", 0.8286, 0.673, 0.3268], ["Si", 0.6275, 0.7821, 0.8634], ["O", 0.3854, 0.7669, 0.1509], ["O", 0.5759, 0.3594, 0.3173], ["Si", 0.5121, 0.2247, 0.6156], ["O", 0.6352, 0.5402, 0.4463], ["O", 0.2492, 0.5422, 0.5038], ["O", 0.5791, 0.0171, 0.7453], ["O", 0.8784, 0.8535, 0.4491], ["Si", 0.399, 0.0905, 0.4376], ["O", 0.7238, 0.4232, 0.8608], ["O", 0.1586, 0.4266, 0.331], ["O", 0.679, 0.8365, 0.3319], ["Si", 0.5182, 0.1953, 0.9876], ["Si", 0.2155, 0.5975, 0.0322], ["Si", 0.8193, 0.4561, 0.7692], ["O", 0.1793, 0.8278, 0.8245], ["O", 0.0644, 0.3685, 0.1345], ["O", 0.7846, 0.5263, 0.6659], ["O", 0.6632, 0.7009, 0.7601], ["Si", 0.2748, 0.8259, 0.0879], ["O", 0.2365, 0.9009, 0.1944], ["Si", 0.2571, 0.1621, 0.952], ["O", 0.3195, 0.8921, 0.9816], ["O", 0.8523, 0.3289, 0.7125], ["O", 0.4827, 0.1082, 0.5451], ["O", 0.8563, 0.0751, 0.32], ["O", 0.7469, 0.3337, 0.5099], ["Si", 0.0543, 0.2465, 0.0743], ["Hf", 0.5589, 0.4268, 0.8597], ["O", 0.4835, 0.8635, 0.6079], ["O", 0.027, 0.0075, 0.5084], ["Si", 0.4728, 0.3153, 0.3945], ["Hf", 0.977, 0.2294, 0.7883], ["O", 0.9006, 0.5017, 0.4206], ["O", 0.1983, 0.0461, 0.8968], ["Si", 0.9299, 0.1858, 0.2844], ["Si", 0.1082, 0.4708, 0.2139], ["O", 0.2135, 0.3207, 0.5205], ["Hf", 0.2464, 0.3192, 0.712], ["O", 0.854, 0.1167, 0.8058], ["O", 0.2142, 0.5372, 0.1519], ["Si", 0.7708, 0.2585, 0.61], ["Si", 0.7702, 0.77, 0.4005], ["O", 0.9254, 0.5048, 0.844], ["O", 0.2162, 0.8444, 0.4243], ["O", 0.5132, 0.3186, 0.5215], ["Si", 0.2396, 0.4224, 0.4384], ["Hf", 0.0591, 0.8352, 0.4859], ["O", 0.5455, 0.2735, 0.0972], ["O", 0.1056, 0.196, 0.6733], ["Hf", 0.5916, 0.4216, 0.159], ["O", 0.8498, 0.2892, 0.2996], ["O", 0.0934, 0.6225, 0.7629], ["Si", 0.1582, 0.7349, 0.7247], ["Hf", 0.848, 0.0242, 0.4703], ["O", 0.2494, 0.2588, 0.8636], ["Hf", 0.7055, 0.0396, 0.8513], ["Hf", 0.1183, 0.1528, 0.5047], ["Hf", 0.3359, 0.8464, 0.3166], ["O", 0.42, 0.1946, 0.3556], ["O", 0.1817, 0.7261, 0.0527], ["O", 0.2643, 0.0843, 0.4678], ["O", 0.0787, 0.7926, 0.6364], ["Hf", 0.4873, 0.5812, 0.3932], ["O", 0.5495, 0.4983, 0.014], ["O", 0.1276, 0.5283, 0.9498], ["Si", 0.4801, 0.9182, 0.7325], ["O", 0.688, 0.9912, 0.511], ["O", 0.5999, 0.7222, 0.9805], ["O", 0.9757, 0.1705, 0.1558], ["O", 0.3475, 0.5998, 0.9856], ["Hf", 0.4857, 0.6467, 0.0724], ["O", 0.007, 0.5564, 0.2365], ["O", 0.3878, 0.1391, 0.9911], ["O", 0.5042, 0.5625, 0.2207], ["O", 0.3779, 0.4168, 0.3878], ["O", 0.7424, 0.4602, 0.2061], ["O", 0.4541, 0.6022, 0.5654], ["O", 0.0351, 0.688, 0.4149], ["Si", 0.9455, 0.6047, 0.3504], ["O", 0.5221, 0.2724, 0.8796], ["O", 0.4409, 0.9725, 0.3792], ["O", 0.0394, 0.1984, 0.3723], ["O", 0.4007, 0.2518, 0.6893], ["O", 0.0903, 0.3937, 0.7684], ["O", 0.4531, 0.7417, 0.3802]]}, "run_times": ["r²SCAN and HSE06 on the channel in our DFT code, 2 runs (3 to 12 atoms): 22 to 28 s each on 16 vCPUs (AMD EPYC, Intel Xeon).", "melt, quench and vibrations of the glass with PET-MAD, 6 runs (105 atoms): 2,410 to 2,754 s each on 4 vCPUs (AMD EPYC).", "r²SCAN relaxation of the glass in our DFT code, 6 runs (105 atoms): 123 to 707 s each on 16 vCPUs (AMD EPYC, Intel Xeon).", "levels of the glass in our DFT code, once with HSE06 and twice with dielectric-dependent PBE0, 6 runs (105 atoms): 325 to 522 s each on 16 vCPUs (AMD EPYC).", "melt and quench of the film with PET-MAD, 16 runs (132 atoms): 745 to 2,670 s each on 4 vCPUs (AMD EPYC, Intel Xeon).", "relaxation of the sheet on the film with PET-MAD and D3, 16 runs (168 atoms): 366 to 956 s each on 4 vCPUs (AMD EPYC, Intel Xeon).", "r²SCAN+rVV10 relaxation of the stack in our DFT code, 16 runs (168 atoms): 78 to 329 s each on 16 vCPUs (AMD EPYC, Intel Xeon)."]}